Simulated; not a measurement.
{"formula": "Tl2FeCrF6", "space_group": "I4/mmm", "property": "relaxed structure and formation energy", "method": {"name": "r²SCAN+U (U = 2.5 eV on Fe and 1 eV on Cr)", "program": "our DFT code", "known_error": "On oxides and halides with a U in our tests, it missed measured formation enthalpies by 0.03 eV per atom and volumes by 1% on average. Its competing phases and elements may have used any of our builds. Put on one zero, their energies agreed within 0.13 meV per atom in nine of ten, but about one magnetic run in fifty ended in another state."}, "notes": ["A learned potential took the relaxation's first steps, and DFT finished it. No distortion of lower symmetry was looked for, except any that an order of spins or orbitals brings, so the crystal may be unstable against one.", "The values with spin–orbit coupling rest on a further run, with no atom moved and the spins started along c. All the others leave it out. In our tests on six compounds, our DFT code and VASP differed by 0.01 eV per atom on average in the coupling's effect on the formation energy.", "The hull is built from a list of measured and predicted phases of these elements, in the same method. Most of those were relaxed by a learned potential and then loosely by DFT, which in a few left the potential's cell as it was.", "The energies of the metals with a U, and of O₂, F₂ and Cl₂, each have a shift that is fitted to measured formation enthalpies.", "In our tests on fluorides of Cr and Co, the method favoured the metal's higher valence by about 0.2 eV per metal atom, which bears on the energy above the hull.", "A label such as F1 counts that element's sites, in the structure's order.", "The formation energy is relative to hcp Tl, Fe's fitted energy, Cr's fitted energy and F₂'s fitted energy.", "Our list of phases has no other structure of this formula, so none was compared.", "Its gap is called direct or indirect in the zone of the magnetic cell, which is twice as large as the crystal's primitive cell and folds its bands.", "In our tests on five chlorides and bromides, the gap in r²SCAN with a U was up to 1.5 eV too narrow. We have tested no fluoride, whose gap may be several eV too narrow.", "With spin–orbit coupling a gap in r²SCAN+U is usually too narrow, so it needn't be nearer the real one than the gap without.", "r²SCAN+U can choose the wrong magnetic order, or give one to a crystal that really has none."], "caution": "Some of these results are doubtful; see the notes after them.", "structure": {"cell": {"a": 5.841, "c": 8.855}, "sites": [["Tl", "4d", 0, 0.5, 0.25], ["Fe", "2a", 0, 0, 0], ["Cr", "2b", 0, 0, 0.5], ["F", "4e", 0, 0, 0.2233], ["F", "8h", 0.2593, 0.2593, 0]], "relaxed_in": "r²SCAN+U (U = 2.5 eV on Fe and 1 eV on Cr)", "before_relaxation": {"source": "a calculated one from the Alexandria database", "space_group": "I4/mmm", "cell": {"a": 5.953, "c": 8.96}, "sites": [["Tl", "4d", 0, 0.5, 0.25], ["Fe", "2a", 0, 0, 0], ["Cr", "2b", 0, 0, 0.5], ["F", "4e", 0, 0, 0.2252], ["F", "8h", 0.2576, 0.2576, 0]]}}, "values": {"formation_energy_eV_per_atom": -2.373, "energy_above_hull_meV_per_atom": 38, "band_gap_eV": 1.49, "gap_is_direct": false, "least_direct_gap_eV": 1.68, "density_g_per_cm3": 6.93, "volume_Å3_per_atom": 15.11, "magnetic_order": "antiferromagnetic", "kind_of_order_is_decided_in_this_method": true, "net_moment_μB_per_formula_unit": 0.0, "formation_energy_with_spin_orbit_eV_per_atom": -2.333, "band_gap_with_spin_orbit_eV": 1.34, "dimensions_of_bonding": 3, "is_polar": false, "nearest_neighbours_Å": {"Fe–F": 1.98, "Cr–F": 1.99, "Tl–F": 2.93}, "neighbours": {"Tl": "12 F (4 at 2.93 and 8 at 3.03 Å) [TlF₁₂ cuboctahedron]", "Fe": "6 F (2 at 1.98 and 4 at 2.14 Å) [FeF₆ octahedron]", "Cr": "6 F (4 at 1.99 and 2 at 2.45 Å) [CrF₆ octahedron, uneven bonds]", "F1": "1 Fe at 1.98 Å, 1 Cr at 2.45 Å (Fe–F–Cr 180°) and 4 Tl at 2.93 Å", "F2": "1 Cr at 1.99 Å, 1 Fe at 2.14 Å (Cr–F–Fe 180°) and 4 Tl at 3.03 Å"}, "shortest_distances_of_other_pairs_Å": {"Tl–Fe": 3.66, "Tl–Cr": 3.66}, "lowest_mixture_of_other_formulas": [{"formula": "TlCrF4", "space_group": "C2/c", "share_of_atoms": 0.45, "formation_energy_eV_per_atom": -2.726, "structure_is_by_analogy": true}, {"formula": "Tl3CrF6", "space_group": "P2_1/c", "share_of_atoms": 0.25, "formation_energy_eV_per_atom": -2.423, "structure_is_by_analogy": true}, {"formula": "TlFeF3", "space_group": "Cmmm", "share_of_atoms": 0.25, "formation_energy_eV_per_atom": -2.315, "structure_is_from": "the Materials Project"}, {"formula": "Fe", "share_of_atoms": 0.05}], "energy_above_that_mixture_meV_per_atom": 38}, "notes_on_the_results": {"notes": ["Through its 12 F, Tl shares faces with 6 Tl, 4 Fe and 4 Cr, and corners with 12 Tl. Through its 6 F, Fe shares faces with 8 Tl, and corners with 6 Cr. Through its 6 F, Cr shares faces with 8 Tl, and corners with 6 Fe.", "The lowest calculated mixture of competing phases rests on the fitted energy of Fe, with which that metal's compounds are usually off by 0.1 eV for each of its atoms, and seldom by over 0.3. Alloys and other metal-rich compounds of Fe are left out in r²SCAN+U, and one of them might lower the mixture.", "Occupations of the d shells' natural orbitals, out of 1 for each spin, with U = 1 eV on Cr and 2.5 eV on Fe: Fe, majority 1.00 × 3, 0.99 × 2 and minority 0.99, 0.11, 0.05, 0.03 × 2; Cr, majority 0.99 × 3, 0.94, 0.18 and minority 0.13, 0.06 × 2, 0.04 × 2.", "The electrons with a U may settle in several states, and this is the lowest that a search found in this cell."]}, "run_times": {"relaxation_and_ground_state": ["The learned potential PET-OMat, first guess at the structure, which DFT may not use (10 atoms): 9 s on 4 vCPUs (Intel Xeon).", "Our DFT code, r²SCAN+U single point, 13 runs (spin-polarised): from 6 s (10 atoms, 75 k-points) to 14 s (20 atoms, 32 k-points, light settings) on 4 vCPUs (AMD EPYC), summing to 2.0 min.", "Our DFT code, r²SCAN+U search for the lowest filling of the orbitals, 2 runs (spin-polarised, light settings): 6 s (20 atoms, 8 k-points) and 2.1 min (10 atoms, 16 k-points) on 4 vCPUs (AMD EPYC).", "Our DFT code, r²SCAN+U relaxation (10 atoms, 75 k-points, spin-polarised, 7 steps): 15 s on 4 vCPUs (AMD EPYC).", "Our DFT code, r²SCAN+U relaxation, 3 runs (spin-polarised): from 8 s (10 atoms, 245 k-points, 2 steps) to 17 s (20 atoms, 150 k-points, 5 steps) on 16 vCPUs (AMD EPYC), summing to 33 s.", "Our DFT code, r²SCAN+U single point with band energies, 2 runs (20 atoms, 150 k-points, spin-polarised): 10 s (bands at 32 k-points) and 22 s (bands at 66 k-points) on 16 vCPUs (AMD EPYC).", "Our DFT code, r²SCAN+U single point with band energies (20 atoms, 36 k-points, bands at 10 k-points, spin-polarised): 15 s on 4 vCPUs (AMD EPYC).", "Our DFT code, r²SCAN+U+SOC single point with band energies, 2 runs (20 atoms, 36 k-points): 22 s (bands at 10 k-points) and 24 s (with a search for the band edges over many further k-points) on 16 vCPUs (AMD EPYC).", "Together these used 49 vCPU-minutes."]}}